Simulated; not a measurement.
{"formula": "InAlMoO6", "space_group": "P4_2nm", "property": "phonon spectrum", "method": {"name": "harmonic phonons by finite displacements in r²SCAN", "program": "The DFT code for the forces and phonopy 4.13 for the interpolation, with our own scripts for the force constants and sums", "known_error": "In our tests of r²SCAN on insulators without moments, the highest optical frequency at Γ, without any longitudinal shift, was typically 1.3% from the measured one (91 crystals) and the entropy at 298 K 1.2% (62), with nine in ten within about 6 and 4%, but one soft polar mode was 30% too low."}, "notes": ["The force constants are from frozen waves at 6 distinct wavevectors, on a superlattice that is at least 9 Å across.", "The LO–TO splitting is from Born charges and ε∞ found by perturbation theory with r²SCAN.", "On a superlattice under 10 Å across the displacements may be off by 5% or more, since it has few of the long waves on which they rest.", "The sums over the modes are given whether or not the crystal survives to each temperature, and leave out anharmonicity and thermal expansion.", "An instability between the calculated wavevectors could be missed, as could a weak one to a uniform strain.", "The Debye temperature is that of a Debye spectrum with the same mean frequency, and can lie far from the usual one, which rests on the sound waves.", "The dispersion's lines are in the reciprocal axes of the conventional cell, and run from Γ up to the wave that doubles the primitive cell. A point with * is interpolated, which is least sure for the lowest branches, and can make a real mode imaginary. At ζ = 0 the longitudinal modes have their shift for that direction. On a superlattice under 10 Å across, a low mode with * can be off by half or more, as one was in our test of HfVGe.", "The remaining notes are on the crystal's structure and ground state.", "The gap in r²SCAN is typically 20 to 30% too narrow, by our tests."], "structure": {"cell": {"a": 4.645, "c": 9.054}, "sites": [["In", "2a", 0, 0, 0], ["Al", "2a", 0, 0, 0.33], ["Mo", "2a", 0, 0, 0.6676], ["O", "4c", 0.1791, 0.1791, 0.4946], ["O", "4c", 0.2074, 0.2074, 0.1806], ["O", "4c", 0.2108, 0.2108, 0.8076]], "relaxed_in": "r²SCAN", "starting_structure": "a calculated one from the Alexandria database"}, "values": {"has_imaginary_modes": false, "highest_frequency_cm-1": 847, "optical_frequencies_at_gamma_cm-1": [80, 80, 136, 148, 148, 158, 175, 175, 203, 253, 255, 255, 260, 260, 302, 302, 313, 313, 326, 327, 327, 372, 374, 376, 376, 424, 424, 442, 458, 464, 464, 470, 474, 510, 512, 512, 524, 535, 540, 540, 554, 554, 620, 637, 671, 671, 678, 701, 760, 827, 847], "frequencies_at_zone_boundary_cm-1": {"Z": [58, 58, 66, 66, 130, 130, 148, 148, 161, 161, 193, 193, 227, 227, 253, 253, 297, 297, 298, 298, 316, 316, 328, 328, 380, 380, 409, 409, 435, 435, 448, 448, 465, 465, 486, 486, 517, 517, 521, 521, 540, 540, 553, 553, 627, 627, 671, 671, 678, 678, 768, 768, 843, 843], "M": [65, 65, 92, 92, 126, 126, 164, 164, 175, 175, 212, 212, 249, 249, 265, 265, 266, 266, 307, 307, 321, 321, 377, 377, 385, 385, 403, 403, 419, 419, 425, 425, 432, 432, 472, 472, 485, 485, 512, 512, 535, 535, 541, 541, 585, 585, 680, 680, 711, 711, 761, 761, 817, 817], "A": [69, 69, 98, 98, 134, 134, 165, 170, 195, 195, 226, 229, 229, 236, 244, 253, 267, 267, 282, 282, 319, 324, 374, 379, 382, 395, 395, 399, 423, 423, 429, 448, 454, 454, 456, 471, 471, 487, 506, 506, 538, 540, 540, 541, 584, 584, 679, 679, 696, 728, 750, 768, 813, 821], "R": [104, 104, 134, 134, 159, 159, 172, 172, 176, 176, 212, 212, 228, 228, 252, 252, 288, 288, 304, 304, 315, 315, 324, 324, 349, 349, 378, 378, 426, 426, 449, 449, 458, 458, 462, 462, 499, 499, 506, 506, 528, 528, 580, 580, 620, 620, 672, 672, 706, 706, 788, 788, 826, 826], "X": [105, 105, 121, 121, 158, 158, 171, 171, 184, 184, 204, 204, 234, 234, 256, 256, 274, 274, 300, 300, 321, 321, 335, 335, 353, 353, 389, 389, 418, 418, 428, 428, 464, 464, 481, 481, 494, 494, 513, 513, 532, 532, 573, 573, 614, 614, 677, 677, 705, 705, 785, 785, 830, 830]}, "dispersion_cm-1": {"(ζ, 0, 0)": {"ζ = 0": [0, 0, 0, 80, 80, 136, 148, 150, 158, 175, 189, 203, 253, 255, 255, 260, 272, 302, 306, 313, 322, 326, 327, 372, 374, 374, 376, 396, 424, 442, 457, 458, 464, 469, 470, 474, 510, 512, 513, 524, 535, 540, 550, 554, 620, 637, 642, 671, 678, 701, 760, 806, 827, 847], "ζ = 1/4*": [64, 88, 96, 110, 127, 140, 156, 163, 163, 175, 187, 208, 234, 244, 259, 275, 287, 289, 298, 307, 310, 331, 340, 345, 361, 362, 383, 401, 403, 441, 446, 447, 452, 470, 470, 478, 499, 504, 517, 517, 527, 536, 558, 569, 614, 633, 652, 665, 701, 730, 744, 806, 827, 838], "ζ = 1/2": [105, 105, 121, 121, 158, 158, 171, 171, 184, 184, 204, 204, 234, 234, 256, 256, 274, 274, 300, 300, 321, 321, 335, 335, 353, 353, 389, 389, 418, 418, 428, 428, 464, 464, 481, 481, 494, 494, 513, 513, 532, 532, 573, 573, 614, 614, 677, 677, 705, 705, 785, 785, 830, 830]}, "(ζ, ζ, 0)": {"ζ = 0": [0, 0, 0, 80, 80, 136, 148, 150, 158, 175, 189, 203, 253, 255, 255, 260, 272, 302, 306, 313, 322, 326, 327, 372, 374, 374, 376, 396, 424, 442, 457, 458, 464, 469, 470, 474, 510, 512, 513, 524, 535, 540, 550, 554, 620, 637, 642, 671, 678, 701, 760, 806, 827, 847], "ζ = 1/4*": [70, 81, 88, 117, 133, 155, 155, 179, 181, 183, 196, 213, 224, 244, 247, 277, 281, 291, 299, 305, 312, 333, 337, 340, 345, 378, 387, 396, 419, 423, 436, 444, 445, 460, 474, 480, 485, 506, 513, 528, 532, 534, 558, 570, 600, 608, 654, 673, 700, 730, 749, 801, 820, 838], "ζ = 1/2": [65, 65, 92, 92, 126, 126, 164, 164, 175, 175, 212, 212, 249, 249, 265, 265, 266, 266, 307, 307, 321, 321, 377, 377, 385, 385, 403, 403, 419, 419, 425, 425, 432, 432, 472, 472, 485, 485, 512, 512, 535, 535, 541, 541, 585, 585, 680, 680, 711, 711, 761, 761, 817, 817]}, "(0, 0, ζ)": {"ζ = 0": [0, 0, 0, 80, 80, 136, 148, 148, 158, 175, 175, 203, 253, 255, 260, 260, 267, 302, 302, 313, 313, 326, 327, 327, 374, 376, 376, 424, 424, 425, 458, 464, 464, 470, 474, 499, 512, 512, 517, 524, 540, 540, 554, 554, 618, 637, 671, 671, 678, 679, 760, 775, 837, 847], "ζ = 1/4*": [34, 34, 76, 76, 79, 138, 138, 143, 168, 185, 185, 186, 233, 254, 257, 257, 271, 299, 299, 315, 315, 318, 328, 328, 378, 378, 388, 422, 428, 428, 457, 457, 460, 469, 478, 495, 515, 515, 519, 523, 540, 540, 553, 553, 621, 634, 671, 671, 678, 679, 762, 773, 839, 846], "ζ = 1/2": [58, 58, 66, 66, 130, 130, 148, 148, 161, 161, 193, 193, 227, 227, 253, 253, 297, 297, 298, 298, 316, 316, 328, 328, 380, 380, 409, 409, 435, 435, 448, 448, 465, 465, 486, 486, 517, 517, 521, 521, 540, 540, 553, 553, 627, 627, 671, 671, 678, 678, 768, 768, 843, 843]}}, "density_of_states": {"bin_width_cm-1": 50, "percent_of_modes": [0, 4, 6, 9, 7, 8, 9, 8, 8, 10, 9, 4, 3, 4, 3, 3, 4]}, "mean_frequency_cm-1": 402, "mean_frequency_by_element_cm-1": {"In": 171, "Al": 382, "Mo": 271, "O": 467}, "debye_temperature_of_the_mean_frequency_K": 772, "widest_gap_cm-1": 0, "zero_point_energy_meV_per_atom": 74.9, "vibrational_free_energy_meV_per_atom": {"50 K": 75, "100 K": 74, "200 K": 67, "298 K": 54, "600 K": -22, "1000 K": -176}, "vibrational_entropy_J_per_K_mol_atoms": {"50 K": 0.7, "100 K": 3.3, "200 K": 9.9, "298 K": 16.3, "600 K": 30.8, "1000 K": 42.8}, "isochoric_heat_capacity_J_per_K_mol_atoms": {"50 K": 1.8, "100 K": 6.0, "200 K": 13.6, "298 K": 18.0, "600 K": 22.8, "1000 K": 24.1}, "isochoric_specific_heat_at_298_K_J_per_g_K": 0.487, "mean_on_site_force_constant_N_per_m": {"In": 270, "Al": 262, "Mo": 566, "O": 238}, "rms_displacement_along_one_axis_at_298_K_Å": {"In": 0.066, "Al": 0.064, "Mo": 0.055, "O": 0.073}, "rms_displacement_along_one_axis_at_0_K_Å": {"In": 0.033, "Al": 0.045, "Mo": 0.03, "O": 0.053}, "rms_displacement_by_axis_at_298_K_Å": {"In": {"c": 0.056, "perpendicular to c": 0.071}, "Al": {"c": 0.058, "perpendicular to c": 0.068}, "Mo": {"c": 0.049, "perpendicular to c": 0.057}, "O": {"c": 0.069, "perpendicular to c": 0.074}}}, "ground_state": {"method": "r²SCAN", "program": "dft", "energy_above_hull_meV_per_atom": 84, "magnetic_order": "none"}, "notes_on_the_results": {"notes": ["The optical frequencies at Γ are without the shift of the longitudinal modes, which takes none above the highest.", "The zone's boundary is listed only where a wave doubles the cell. The softest mode there has 42% of its kinetic energy on In, 30% on Mo and 21% on O, and moves the atoms mostly perpendicular to c.", "The spectrum has no gap wider than 6 cm⁻¹."]}, "run_times": {"this_property": ["r²SCAN single point (18 atoms, 128 k-points): 25 s on 4 vCPUs (Intel Xeon).", "r²SCAN single point, 73 runs: from 11 s (18 atoms, 128 k-points) to 46 s (36 atoms, 64 k-points) on 16 vCPUs, summing to 34 min.", "r²SCAN DFPT permittivity and Born charges with their ground state (18 atoms, 72 k-points, further k-points of its own for the field's response): 31 s on 16 vCPUs (Intel Xeon).", "phonopy, phonon spectrum and thermal properties from given force constants (18 atoms): 5 s on 4 vCPUs (Intel Xeon).", "phonopy, phonon density of states from given force constants (18 atoms): 2 s on 4 vCPUs (Intel Xeon).", "phonopy, phonon dispersion from given force constants (18 atoms): 2 s on 4 vCPUs (Intel Xeon).", "Together these used 9.2 vCPU-hours."]}}